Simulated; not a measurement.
{"formula": "Rb2Sc2USe6", "space_group": "C2/m", "property": "orbital make-up of the electronic states", "method": {"name": "r²SCAN+rVV10, with Löwdin's projections of the states", "program": "our DFT code", "known_error": "In our tests on 61 crystals, our DFT code and VASP agreed within 0.05 eV on a centre and 1 point on a share nine times in ten, but another choice of orbitals often changes a share by 10 to 60% of itself, and typically moves a centre by 0.1 eV, or by 0.3 for an early metal's d and 0.7 for a metal's p."}, "notes": ["Our DFT code projects the states on free atoms' orbitals, made orthogonal by Löwdin's method, and our own script averages over energy, so counts and shares are approximate.", "A shell's centre is the mean energy of the middle 80% of its filled states, over all its element's atoms, and its marks are the means around their 10% and 90% points. Its count includes its share of the bonds, so a formally empty shell has one too.", "Energies are from the valence-band top, and states are counted down to −12 eV, or −17 for Rb 4p, Sc 3d, U 6d and Se 4p. A shell may have gaps between its marks, so its centre is a mean and needn't be a level. Weight in a distant band can pull a mark far out, and the centre too.", "In reality the 5f states of U are much changed by spin–orbit coupling and by correlation, which are left out, so their figures are only a rough guide.", "The shares of the highest filled and the lowest empty state are means over any states that are degenerate with them. Those within 0.3 eV can differ, since a flatter band nearby can outweigh that state.", "The rest of the states lies in shells that aren't named, such as most elements' outer s, or in no orbital, as between the atoms. Most metals' empty p shells aren't projected on, so their neighbours' counts and shares take in part of that weight.", "The d shells of Sc and U are wide enough to take in part of the neighbours' states, so their weight in the filled states can be too high.", "These states are calculated without spin–orbit coupling, which would split Rb 4p and Se 4p.", "The remaining notes are on the crystal's structure and ground state.", "A partly filled 5f shell has several states in r²SCAN, and a calculation can end in one that is up to 0.1 eV per atom above the lowest, with another gap and another ranking of the magnetic orders.", "The ground state's moments on uranium are the spins alone, without the orbital moments that spin–orbit coupling brings. The real moments on uranium, and their order, may be quite different, or they may vanish.", "r²SCAN puts the filled 5f levels of uranium too high and the empty ones too low, so the real gap may be much wider than r²SCAN's.", "r²SCAN+rVV10 can choose the wrong magnetic order, or give one to a crystal that really has none."], "caution": "The crystal's structure or ground state is in some doubt; see the notes after the results.", "values": {"filled_shells": {"Rb 4p": {"electrons_per_atom": 6.0, "centre_eV": -11.37, "lower_mark_eV": -11.8, "upper_mark_eV": -11.2}, "Sc 3d": {"electrons_per_atom": 1.6, "centre_eV": null, "lower_mark_eV": null, "upper_mark_eV": -1.7}, "U 6d": {"electrons_per_atom": 2.4, "centre_eV": null, "lower_mark_eV": null, "upper_mark_eV": -2.1}, "U 5f": {"electrons_per_atom": 2.9, "centre_eV": -0.64, "lower_mark_eV": -2.1, "upper_mark_eV": -0.1}, "Se 4p": {"electrons_per_atom": 4.7, "centre_eV": -2.46, "lower_mark_eV": -3.7, "upper_mark_eV": -1.4}}, "shares_within_0.3_eV_of_the_valence_band_top_percent": {"U 5f": 85, "Se 4p": 11, "Sc 3d": 3, "the rest": 1}, "shares_within_0.3_eV_of_the_conduction_band_bottom_percent": {"U 5f": 74, "Se 4p": 12, "Sc 3d": 10, "the rest": 3}, "shares_of_the_highest_filled_state_percent": {"U 5f": 75, "Se 4p": 22, "Sc 3d": 2, "the rest": 1}, "shares_of_the_lowest_empty_state_percent": {"U 5f": 74, "Sc 3d": 16, "Se 4p": 7, "U 6d": 1, "the rest": 3}}, "structure": {"cell": {"a": 6.948, "b": 12.003, "c": 8.346, "beta": 105.7}, "sites": [["Rb", "4g", 0, 0.1652, 0], ["Sc", "4h", 0, 0.3342, 0.5], ["U", "2c", 0, 0, 0.5], ["Se", "4i", 0.2851, 0, 0.3105], ["Se", "8j", 0.2344, 0.1713, 0.6883]], "relaxed_in": "r²SCAN+rVV10", "starting_structure": "a calculated one from the Alexandria database"}, "ground_state": {"method": "r²SCAN+rVV10", "program": "our DFT code", "energy_above_hull_meV_per_atom": 0, "magnetic_order": "antiferromagnetic", "kind_of_order_is_decided_in_this_method": false}, "notes_on_the_results": {"notes": ["Part of Sc 3d lies far down, among the s bands, which pull its lower mark down to −8.1 eV, and can pull its centre too, which comes out at −2.65 eV, so neither is given as a value.", "Part of U 6d lies far down, among the s bands, which pull its lower mark down to −12.7 eV, and can pull its centre too, which comes out at −4.38 eV, so neither is given as a value.", "The highest energy at which Rb 4p holds most of the states is −11.10 eV, and the next band begins 6.75 eV above that.", "The remaining notes are on the crystal's structure and ground state.", "The magnetic order is undecided, since the orders that were compared may have ended in different structures or states."]}, "run_times": {"this_property": ["Our DFT code, r²SCAN+rVV10 single point with density of states (22 atoms, 60 k-points, 378-point k-mesh for the density of states, spin-polarised): 12 min on 16 vCPUs (AMD EPYC)."]}}